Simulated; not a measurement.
{"property": "core-level binding energies and their shifts (XPS)", "surface": "Ge(100)-(2×1), with one OH and one H on each dimer, and every OH on the same side of the row", "species": "What this step leaves on the surface.", "step": "First ligand exchange, on Ge(100)-(2×1), with one OH and one H on each dimer, and every OH on the same side of the row: SiCl₄ binds at O–H and loses Cl as HCl", "equation": "O–H* + SiCl₄ → O–SiCl₃* + HCl", "notation": "A star marks what is bound to the surface.", "molecules": ["SiCl₄, silicon tetrachloride", "HCl, hydrogen chloride"], "structure_from": "r²SCAN+rVV10 in our DFT code relaxed it, after a search with a learned potential. In that functional the step's energy is -0.60 eV, where a negative one is downhill. That doesn't show that the step occurs, and the product may have lower forms.", "series": ["Core levels after a step on several surfaces: SiCl₄ binds at X–H and loses Cl as HCl, changing the surface", "Core levels after a step on Ge(100)-(2×1), with one OH and one H on each dimer, and every OH on the same side of the row: MCl₄ binds at O–H and loses Cl as HCl, changing the central atom M", "Core levels after a step on Ge(100)-(2×1), with one OH and one H on each dimer, and every OH on the same side of the row: a precursor of Si binds at O–H and loses Cl as HCl, changing the rest of the precursor"], "slab": "The slab was cut from the bulk crystal, with 7 atomic layers and an H-capped back. The lowest 2 layers and their H are held. The best arrangements from annealing with the learned potential PET-MAD-S were at most 0.01 eV lower in DFT. Here its cell has 56 Ge, 4 O, 23 H, Si and 3 Cl in all, on 1.28 nm², which makes 0.78 of the added species per nm².", "definition": "A binding energy is the energy that takes one electron out of that atom's core shell, with the other electrons relaxed and the nuclei held, as in the main line of an X-ray photoelectron spectrum (XPS). It counts from the clean face's vacuum level, with the substrate's own lines held where they are on the clean face, as spectra are aligned in practice. A measured spectrum counts from the sample's Fermi level, and so lies several eV lower, so it's the distances between the lines here, the substrate's included, that compare with one. A shift is this line less the other, so that a positive one is a higher binding energy. Its initial-state part is the change in the depth of the shell's Kohn–Sham level without a hole, and its final-state part is the rest, which is negative where the hole is better screened. Satellites, multiplets and vibrations are left out.", "method": "Plane-wave PAW DFT in VASP 6.6.1, in r²SCAN, HSE06 and PBEsol, all on that one structure, with a cutoff of 450 eV, real-space projectors, Gaussian smearing of 0.05 eV, a shifted 2×2 mesh, and the Coulomb kernel cut off across the vacuum. The PAW files are Ge_d, O, H, Si_GW and Cl_GW. Each energy is the difference of two self-consistent total energies, with and without the hole (ΔSCF). The hole is spherical and has no spin, and the rest of the core is frozen. The runs have no spin. The electron leaves the slab. Our own classical correction turns the thin slab, with a hole in every cell, into a thick solid with one hole. It treats the hole as a charge in a layered dielectric (after Komsa and Pasquarello, Phys. Rev. Lett. 110, 095505, 2013), whose permittivity is the slab's own answer to a field in r²SCAN. With a hole the bands' fillings are held, with few or no empty bands, so VASP's warnings of too few bands and of their order are expected. The energy is minimised until a step gains under 3 meV, or for at most 16 steps (twice, if those still gain over 30), in PBEsol from the ground state's orbitals, and then in each other functional from the last one's. That aims at the state which grows out of the ground state, though where the hole pulls an empty level down, electrons can drift into it. Ge's 3d shell is in the valence, so a hole in its 3p shell stands in for one in 3d. HSE06 took one point of that mesh, plus r²SCAN's change from there to the whole mesh. Charges are Bader's, from critic2, and count the hole's own. They're only a rough guide to a shift, since a hole makes its atom's basin swell, and the border between two atoms of one element moves easily. So a species' gain of Bader electrons overstates what the hole draws from the slab, most of all where its atom is bonded to the surface. A bond here is a distance within about 0.4 Å of the sum of two covalent radii. For H that is 0.3 Å, so a line's fragment may be named without an H that bridges to the surface.", "scale": "The calculation gives only differences, so each functional is made to match one measured line of each element, which no shift depends on: Si 2p3/2 at 107.1 eV in SiH4 gas (our estimate from the 107.3 eV that Ozaki et al., 2016 give for Si 2p, which we take for the doublet's centre); Cl 2p3/2 at 207.39 eV in HCl gas (as given by Beach, 1985); O 1s at 539.9 eV in H2O gas (as given by Ozaki et al., 2016); Ge 3d5/2 at 36.85 eV in GeH4 gas (our estimate from the unresolved doublet's 36.9 eV in Perry and Jolly, 1973, on a later calibration).", "known_errors": "Our lab check was on bare and ended faces of Si, Ge, diamond and SiC, small organic molecules on Si and Ge, and bare III–V faces. r²SCAN missed 31 measured shifts between two lines of one element in one sample by 0.12 eV on average, or 25% of their mean size (HSE06 by 0.12 eV and PBEsol by 0.14 eV), and by 0.6 at most, and had the right sign in 24 of the 25 of 0.2 eV or more. It missed 6 distances between lines of unlike elements by 0.17 eV on average, or 0.06% (HSE06 by 0.16 eV and PBEsol by 0.24 eV), and by 0.3 at most. In a change of those from one species or surface to another it missed by 0.23 eV, or 25% of the changes' mean size. That met our own marks. It had no case like this one, with such a species on this sort of substrate, so these values' errors may be larger. On the molecules by which we chose the PAW files, r²SCAN's shifts differed on average from those of all-electron PySCF, whose whole core relaxes, by 0.18 eV for Si (7%; 6 molecules; 0.11 eV in the final-state part alone), 0.09 eV for Cl (3%; 7 molecules; 0.03 eV in the final-state part alone), 0.03 eV for O (2%; 8 molecules; 0.05 eV in the final-state part alone) and 0.04 eV for Ge (1%; 5 molecules; 0.10 eV in the final-state part alone). In tests on a few insulators and semiconductors, a line moved by 0.03 eV on average and 0.16 at most with the holes twice as far apart, at the same coverage (21 holes, in PBEsol); by 0.03 eV on average and 0.10 at most with a thicker slab (9 holes, in PBEsol); by 0.01 eV on average and 0.08 at most with a finer k-mesh (15 holes, in PBEsol); by 0.03 eV on average and 0.13 at most with a cutoff of 600 eV and exact projectors (9 holes, in r²SCAN). No shift of a surface species from a free molecule was checked against measurements, and such a one also has the error of the face's vacuum level. The lines are for this coverage, and include the field of the species in the other cells. In three PBEsol tests outside metals, a quarter of the coverage moved a line by 0.14 to 0.37 eV, or 14 to 27% of the species' change to the vacuum level. A line also depends on its structure: bonds 0.02 Å shorter moved one molecule's Hf 4f by 0.22 eV.", "substrate": {"about": "Its own lines are of a hole on one atom near the clean slab's middle, which is only 6 Å under its outermost atoms, moved by their initial-state shifts to the mean of that element's atoms there.", "binding_energy_eV": {"Ge 3d5/2": {"r²SCAN": 33.84, "HSE06": 33.95, "PBEsol": 33.87}}, "standard_deviation_of_those_atoms'_levels_in_r²SCAN_eV": {"Ge": 0.11}, "electronic_permittivity_in_the_slab's_middle_in_r²SCAN": 14.2, "change_of_the_vacuum_level_from_the_clean_face's_in_r²SCAN_eV": 0.32}, "lines": [{"line": "Si 2p3/2", "atom": "Si1", "which_is": "Si in Cl3Si, bonded to 3 Cl, and to O of the surface", "atoms_like_it_with_itself": 1, "bond_lengths_ang": {"Cl": [2.02, 2.05, 2.05], "surface O": [1.59]}, "height_over_the_clean_face's_outermost_heavy_atom_ang": 0.9, "binding_energy_eV": {"r²SCAN": 108.14, "HSE06": 108.23, "PBEsol": 107.87}, "shifts": [{"from": "free SiCl4's Si bonded to 4 Cl", "eV": {"r²SCAN": -2.06, "HSE06": -2.05, "PBEsol": -2.12}, "initial-state_part_in_r²SCAN_eV": -0.63, "final-state_part_in_r²SCAN_eV": -1.43}], "in_r²SCAN": {"bader_charge_without_and_with_the_hole_e": [3.0, 2.63], "species'_gain_of_bader_electrons_with_the_hole": 0.33, "correction_for_the_hole's_images_already_included_eV": 2.8}}, {"line": "Cl 2p3/2", "atom": "Cl2", "which_is": "Cl in Cl3Si, bonded to Si", "atoms_like_it_with_itself": 3, "bond_lengths_ang": {"Si": [2.05]}, "height_over_the_clean_face's_outermost_heavy_atom_ang": 0.6, "binding_energy_eV": {"r²SCAN": 205.07, "HSE06": 205.08, "PBEsol": 204.99}, "shifts": [{"from": "free SiCl4's Cl bonded to Si", "eV": {"r²SCAN": -1.65, "HSE06": -1.64, "PBEsol": -1.71}, "initial-state_part_in_r²SCAN_eV": -0.08, "final-state_part_in_r²SCAN_eV": -1.57}], "in_r²SCAN": {"bader_charge_without_and_with_the_hole_e": [-0.76, 0.0], "species'_gain_of_bader_electrons_with_the_hole": 0.14, "range_of_the_like_atoms'_initial-state_shifts_from_this_one_eV": [-0.17, 0.05], "correction_for_the_hole's_images_already_included_eV": 2.78}}, {"line": "O 1s", "atom": "O3", "which_is": "surface O bonded to Ge, and to Si of the species", "atoms_like_it_with_itself": 1, "bond_lengths_ang": {"Ge": [1.83], "species Si": [1.59]}, "height_over_the_clean_face's_outermost_heavy_atom_ang": 0.1, "binding_energy_eV": {"r²SCAN": 536.22, "HSE06": 536.2, "PBEsol": 536.23}, "in_r²SCAN": {"bader_charge_without_and_with_the_hole_e": [-1.46, -0.86], "correction_for_the_hole's_images_already_included_eV": 2.63}}], "agreement_of_the_functionals": {"shifts_whose_sign_they_agree_on": 2, "shifts_whose_sign_they_disagree_on": 0, "their_mean_span": "0.07 eV, or 4% of the shifts' mean size"}, "clean_face's_top_atoms'_binding_energies_in_r²SCAN_eV": ["O bonded to H and Ge, 0.0 Å deep: 536.06"], "structure": {"about": "In Å, with z along the outward normal. The atoms with lines are numbered, and the rest of the species and the slab's nearest atoms follow.", "cell_ang": [[11.313, 0.0, 0.0], [0.0, 11.313, 0.0], [0.0, 0.0, 24.0]], "atoms": ["Si1 0.00 0.00 0.00", "Cl2 0.42 1.97 -0.37", "O3 0.94 -0.93 -0.87", "Cl 0.25 -0.36 1.97", "Cl -1.97 -0.30 -0.48", "Ge 1.24 -1.20 -2.65", "H -2.20 -2.77 -0.65", "H 3.11 2.07 -0.48", "H -2.45 2.50 -1.11", "H -5.19 -0.41 -1.12", "H 0.51 5.21 -1.13", "H 3.32 -3.28 -1.14", "Ge 3.00 -2.96 -2.61", "O -1.92 -3.68 -0.82", "O 3.80 2.50 -1.00", "Ge -0.73 -2.09 -3.83", "Ge 2.11 0.78 -3.80"]}, "run_times": ["the ground state of a slab in VASP, in PBEsol and then r²SCAN, with its answer to a field (87 atoms): 1,245 s on 16 vCPUs (AMD EPYC).", "the ground state of a slab in VASP, in PBEsol and then r²SCAN and then HSE06 (87 atoms): 4,303 s on 16 vCPUs (AMD EPYC).", "a core hole of a slab in VASP, in PBEsol and then r²SCAN, 3 runs (87 atoms): 496 to 838 s each on 16 vCPUs (AMD EPYC).", "a core hole of a slab in VASP, in PBEsol and then r²SCAN and then HSE06, 3 runs (87 atoms): 1,568 to 2,600 s each on 16 vCPUs (AMD EPYC, Intel Xeon)."]}